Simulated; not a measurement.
{"property": "migration barrier of a dopant or an impurity", "host": "ZrN", "host_structure": "rock-salt", "guest": "F", "defect": "F on a site of N, paired with a vacancy of N", "definition": "The highest point of the lowest path that was found on which the guest can travel without end in at least one direction, counted from the defect's lowest form (a form is a relaxed local minimum). As for diffusion in equilibrium, the path needn't pass through that form, though a guest that starts there has to get out of it first. Only paths on which the vacancy stays within 4.6 Å of the guest's site count, so the path has any way that the vacancy needs round the guest as well as their exchange. At most one host atom may be on a site of another element, and it has to stay near the guest. It leaves out the energy to form the vacancy.", "method": "Plane-wave PAW DFT in our DFT code, on the host's r²SCAN lattice, with the supercell fixed and all atoms free. Forms were relaxed from many starts and joined by climbing-image elastic bands, in r²SCAN at 420 eV, in 128 sites with 2×2×2 k-points. In all it took 24 relaxations and 21 bands in r²SCAN. r²SCAN's barrier is from single points on the deciding structures, at 520 eV with 4×4×4 k-points. It has no spin polarisation. There is no zero-point, thermal, spin–orbit or added dispersion term.", "known_errors": "r²SCAN missed 10 measured activation energies of solutes in Cu and Al by 0.23 eV on average (at worst 0.56 too low). No other host was checked. The search can miss a lower form or path. A second one, with other random starts and twice the effort, moved 3 of 97 barriers by over 0.1 eV. VASP, on the same structures, came within 0.02 eV of 18 r²SCAN barriers of closed-shell defects in hosts with a gap, on average, and 0.11 at worst.", "migration_barrier_eV": {"r2SCAN": 2.5}, "r2SCAN_barrier_is_for_travel": "in all three dimensions", "highest_hop_in_which_the_guest_moves": {"top_over_the_lowest_form_eV": {"r2SCAN": 1.01}, "top_over_its_own_lower_end_in_r2SCAN_as_relaxed_eV": 1.0}, "directions": {"about": "These are r²SCAN's as relaxed, and those by extent count from form A. Directions and planes are in the conventional cell, and stand for their equivalents, which together may span more dimensions than one path does. All but the lowest had a lighter search, and so are upper bounds.", "r2SCAN_barriers_by_extent_of_travel_eV": {"in all three dimensions": 2.46}}, "path": {"about": "Structures and energies here are r²SCAN's as relaxed, before the final single points, and energies count from form A. A letter stands for all of a form's copies by symmetry, and a hop may be taken either way. Up to five of the lowest forms are listed, with those on the path. Other atoms than those named may lie well off their sites.", "forms": {"A": {"r2SCAN_energy_eV": 0.0, "is": "F on a site of N, with a site of N empty 3.2 Å from its own. Nearest to the guest are 6 Zr at 2.40 to 2.51 Å."}, "B": {"r2SCAN_energy_eV": 0.18, "is": "F on a site of N, with a site of N empty 4.6 Å from its own. Nearest to the guest are 6 Zr at 2.44 to 2.49 Å."}, "C": {"r2SCAN_energy_eV": 0.81, "is": "F between the sites, which leaves two sites empty, 3.2 Å apart. Nearest to the guest are 4 Zr at 2.04 to 2.22 Å and 2 N at 2.35 Å."}, "D": {"r2SCAN_energy_eV": 1.84, "is": "F 0.5 Å from a site of N, with a site of N empty 3.2 Å from its own. Nearest to the guest are 3 Zr at 2.22 to 2.25 Å, 1 N at 2.42 Å and 2 Zr at 2.70 to 2.71 Å."}}, "hops": [{"hop": 1, "between": ["A", "C"], "largest_moves": "F by 1.9 Å", "r2SCAN_energies_along_it_eV": [0.0, 0.3, 0.74, 1.0, 0.92, 0.81]}, {"hop": 2, "between": ["A", "D"], "largest_moves": "N by 1.9 Å and F by 0.4 Å", "r2SCAN_energies_along_it_eV": [-0.04, 0.29, 1.14, 2.08, 2.46, 2.05, 1.84], "is_the_highest": true}], "a_sequence_of_hops_that_repeats": [1, 1, 2, 2], "at_the_highest_saddle": "Nearest to the guest are 6 Zr at 2.27 to 2.74 Å and 1 N at 2.57 Å."}, "r2SCAN_as_relaxed_by_sites_in_the_supercell_eV": {"128": 2.46}, "structures": {"about": "The cells are the host's r²SCAN ones. The atoms are those within 4.5 Å of the guest, in Å from it, as r²SCAN relaxed them. The saddle needn't lie beside the lowest form.", "space_group": "Fm-3m (225)", "conventional_cell_ang": [[4.586, 0.0, 0.0], [0.0, 4.586, 0.0], [0.0, 0.0, 4.586]], "supercell_ang": [[0.0, 9.172, 9.172], [9.172, 0.0, 9.172], [9.172, 9.172, 0.0]], "lowest_form": ["F 0.00 0.00 0.00", "Zr -2.40 0.08 -0.01", "Zr 0.08 -2.40 -0.01", "Zr 0.09 0.09 2.44", "Zr 0.09 0.09 -2.45", "Zr 0.07 2.51 0.00", "Zr 2.51 0.07 0.00", "N -2.19 -2.19 0.00", "N -2.20 0.07 2.27", "N 0.07 -2.20 2.27", "N -2.20 0.08 -2.28", "N 0.08 -2.20 -2.28", "N -2.21 2.36 0.00", "N 2.36 -2.21 0.00", "N 0.07 2.36 2.28", "N 2.36 0.07 2.28", "N 2.37 0.07 -2.29", "N 0.07 2.37 -2.29", "Zr -2.21 -2.21 2.28", "Zr -2.21 -2.21 -2.29", "Zr -2.20 2.36 2.27", "Zr 2.36 -2.20 2.27", "Zr -2.20 2.36 -2.28", "Zr 2.36 -2.20 -2.28", "Zr 2.36 2.36 2.30", "Zr 2.36 2.36 -2.31"], "highest_saddle": ["F 0.00 0.00 0.00", "Zr -2.26 -0.17 0.19", "Zr 0.26 -0.17 -2.29", "Zr 0.24 2.31 0.17", "Zr 0.30 -2.49 0.25", "N 1.83 -0.80 1.62", "Zr 0.17 -0.17 2.65", "Zr 2.74 -0.09 0.02", "N -2.04 -0.15 -2.09", "N -2.05 2.12 0.18", "N 0.23 2.12 -2.11", "N -2.02 -2.44 0.18", "N 0.23 -2.43 -2.10", "N -2.06 -0.15 2.48", "N 0.23 2.10 2.45", "N 2.53 2.13 0.14", "N 2.56 -0.12 -2.20", "N 0.15 -2.54 2.56", "Zr -2.05 2.13 -2.11", "Zr -2.03 -2.43 -2.09", "Zr -2.05 2.13 2.46", "Zr 2.52 2.15 -2.13", "Zr -2.07 -2.44 2.46", "Zr 2.52 -2.44 -2.14", "Zr 2.53 2.15 2.46", "Zr 2.55 -2.49 2.55", "N -4.40 -0.14 0.16", "N 0.23 -0.16 -4.45", "N 0.24 4.47 0.19"]}, "warnings_in_any_run_including_those_set_aside": {"cutoff_below_recommended": "The cutoff of 420 eV is below the recommended 500 eV.", "neb_end_point": "The last end point is at least 1.855 eV higher than another geometry on the same side of the energy maximum, so the barrier from this end point is underestimated."}, "run_times": ["a stretch of the search, which is many r²SCAN relaxations and elastic bands, in our DFT code, 3 runs (127 atoms): 1,565 to 6,689 s each on 16 vCPUs (AMD EPYC).", "r²SCAN single point, at the higher cutoff and on the finer mesh, in our DFT code, 4 runs (127 atoms): 330 to 404 s each on 16 vCPUs (AMD EPYC)."]}